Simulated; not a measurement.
{"formula": "ScBi", "space_group": "Fm-3m", "property": "band gap", "method": {"name": "HSE06, without phonons or spin–orbit coupling, but for the values that name the coupling", "program": "dft", "known_error": "In our tests HSE06 closed several narrow gaps, of up to 0.3 eV, and an optical one of 0.75 eV. A zero can also be false where the real crystal has a lower symmetry."}, "notes": ["The remaining notes are on the crystal's structure and ground state.", "A real form can lie above another if it is made at high pressure or temperature. DFT can also misrank two forms, as r²SCAN puts rutile above anatase, and hcp Co above bcc."], "values": {"band_gap_eV": 0.0, "band_gap_with_spin_orbit_eV": 0.0}, "structure": {"cell": {"a": 5.983}, "sites": [["Sc", "4a", 0, 0, 0], ["Bi", "4b", 0.5, 0.5, 0.5]], "relaxed_in": "r²SCAN+rVV10", "starting_structure": "a calculated one from the Materials Project"}, "ground_state": {"method": "r²SCAN+rVV10", "program": "dft", "energy_above_hull_meV_per_atom": 6, "band_gap_eV": 0.0, "band_gap_with_spin_orbit_eV": 0.0, "magnetic_order": "none"}, "notes_on_the_results": {"notes": ["When HSE06 is made self-consistent with spin–orbit coupling, there is still no gap.", "The remaining notes are on the crystal's structure and ground state.", "The crystal lies 6 meV per atom above another structure of this formula, one from our own calculations in space group P6_3/mmc."]}, "run_times": {"this_property": ["HSE06 single point with band energies (2 atoms, 7×7×7 k-mesh, bands at 1 k-point): 9 s on 16 vCPUs (AMD EPYC).", "r²SCAN+SOC single point with band energies (2 atoms, 8×8×8 k-mesh, with a search for the band edges): 9 s on 4 vCPUs (AMD EPYC).", "HSE06+SOC single point with band energies (2 atoms, 7×7×7 k-mesh, bands at 2 k-points): 45 s on 16 vCPUs (AMD EPYC).", "r²SCAN single point, 2 runs (2 atoms): 2 s (6×6×6 k-mesh) and 5 s (16×16×16 k-mesh) on 4 vCPUs (Intel Xeon).", "r²SCAN single point with band energies (2 atoms, 9×9×9 k-mesh, bands at 145 k-points): 6 s on 4 vCPUs (Intel Xeon).", "Together these used 16 vCPU-minutes."]}}